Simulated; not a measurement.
{"formula": "Ni3Ir", "space_group": "Pnma", "property": "magnetic ground state among collinear orders", "method": {"name": "r²SCAN", "program": "dft", "known_error": "On metals of V to Ni other than oxides and halides in our tests, it told rightly whether a magnet has a net moment or is an antiferromagnet in 82 of 96, made strong magnets' net moments 14% too large on average, and gave moments to 13 of 22 that have no magnetic order. Its competing phases and elements may have used one too. Put on one zero, their energies agreed within 0.13 meV per atom in nine of ten, but about one magnetic run in fifty ended in another state."}, "notes": ["The moments are spins alone, and a site's is that within a sphere whose radius is about 0.4 of its atom's shortest bond.", "A label such as Ni1 counts that element's sites, in the structure's order.", "The values with spin–orbit coupling rest on a further run, with no atom moved and the spins started along c. All the others leave it out.", "Moments that are too large can reverse the polarisation's sign, as they do in iron.", "In our tests r²SCAN made most magnetic metals' net moments too large, a few by over half. A weak moment can be several times too large, and even a large one may not be real."], "caution": "Some of these results are doubtful; see the notes after them.", "structure": {"cell": {"a": 4.449, "b": 8.299, "c": 5.061}, "sites": [["Ni", "4c", 0.082, 0.25, 0.1303], ["Ni", "8d", 0.252, 0.5021, 0.8771], ["Ir", "4c", 0.078, 0.25, 0.6234]], "relaxed_in": "r²SCAN", "starting_structure": "a calculated one from the Alexandria database"}, "values": {"magnetic_order": "ferromagnetic", "kind_of_order_is_decided_in_this_method": true, "net_moment_μB_per_formula_unit": 2.67, "magnetisation_T": 0.67, "site_moments_μB": {"Ni1": 0.6, "Ni2": 0.91, "Ir": 0.43}, "spin_polarisation_at_fermi_level_percent": -53, "with_spin_orbit": {"sizes_of_spin_moments_μB": {"Ni": {"from": 0.58, "to": 0.89}, "Ir": 0.41}, "net_spin_moment_μB_per_formula_unit": 2.59}, "without_it_on_the_same_k_points": {"sizes_of_spin_moments_μB": {"Ni": {"from": 0.59, "to": 0.91}, "Ir": 0.43}, "net_spin_moment_μB_per_formula_unit": 2.65}, "list_of_orders": [{"order": "parallel spins", "energy_meV_per_magnetic_atom": 0}, {"order": "spins opposed in none of the Ni2–Ni2 pairs at 2.53 Å and all at 4.11 Å (0.7 μB on only 2/3 of the Ni and no moment on Ir)", "energy_meV_per_magnetic_atom": 45}, {"order": "spins opposed in 1/3 of the Ni2–Ni2 pairs at 2.53 Å and none at 4.11 Å (0.3 to 0.6 μB on Ni and no moment on Ir)", "energy_meV_per_magnetic_atom": 54}, {"order": "spins opposed in 2/3 of the Ni2–Ni2 pairs at 2.53 Å and none at 4.11 Å (0.5 μB on only 2/3 of the Ni and 0.1 μB on Ir)", "energy_meV_per_magnetic_atom": 68}]}, "ground_state": {"method": "r²SCAN", "program": "dft", "energy_above_hull_meV_per_atom": 15}, "notes_on_the_results": {"notes": ["By their coarse meshes of k-points, the list's energies can be several meV off.", "The polarisation is averaged over about 0.1 eV, and is negative since it favours the minority spin.", "Learned potentials relaxed some other structures of this formula and put them higher, and DFT didn't calculate them, so one may still be lower.", "This is the lowest state found from 16 collinear starts. The list's distances and energies, per Ni, are from rougher runs with fewer k-points, on the structure relaxed from parallel spins. With the two compared states relaxed and with the full k-points, the best other state lies 43 meV per Ni higher. The list leaves out further states, from +70 up."]}}